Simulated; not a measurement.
{"formula": "CuTi6N4", "space_group": "Cmcm", "property": "electric field gradients and quadrupole couplings", "method": {"name": "r²SCAN", "program": "dft", "known_error": "In our tests on 74 crystals, 83 quadrupole couplings of various elements lay typically 10% from the measured ones, and within 25% four times in five, though small ones can be far off."}, "notes": ["The gradients are for atoms at rest. Vzz is the tensor's principal value of largest size. A coupling is the size of eQVzz/h, for the isotope's tabulated quadrupole moment Q (Stone, IAEA, INDC(NDS)-0833, 2021). A site's number counts its element's sites in the structure's order."], "values": {"sites": {"Cu": {"Vzz_1e21_V_per_m2": -2.16, "asymmetry": 0.67, "Vzz_axis": "along c", "isotope": "63Cu", "quadrupole_coupling_size_MHz": 11.5, "highest_NQR_line_MHz": 6.17}, "Ti1": {"Vzz_1e21_V_per_m2": -2.71, "asymmetry": 0.31, "isotope": "49Ti", "quadrupole_coupling_size_MHz": 16.2, "highest_NQR_line_MHz": 3.43}, "Ti2": {"Vzz_1e21_V_per_m2": 2.21, "asymmetry": 0.45, "isotope": "49Ti", "quadrupole_coupling_size_MHz": 13.2, "highest_NQR_line_MHz": 2.76}, "Ti3": {"Vzz_1e21_V_per_m2": -0.61, "asymmetry": 0.29, "isotope": "49Ti", "quadrupole_coupling_size_MHz": 3.64, "highest_NQR_line_MHz": 0.772}, "Ti4": {"Vzz_1e21_V_per_m2": -1.52, "asymmetry": 0.39, "isotope": "49Ti", "quadrupole_coupling_size_MHz": 9.07, "highest_NQR_line_MHz": 1.91}, "N1": {"Vzz_1e21_V_per_m2": 0.09, "asymmetry": 0.35, "isotope": "14N", "quadrupole_coupling_size_MHz": 0.044, "highest_NQR_line_MHz": 0.037}, "N2": {"Vzz_1e21_V_per_m2": -1.09, "asymmetry": 0.14, "isotope": "14N", "quadrupole_coupling_size_MHz": 0.54, "highest_NQR_line_MHz": 0.424}}}, "structure": {"cell": {"a": 3.043, "b": 10.146, "c": 15.778}, "sites": [["Cu", "4c", 0, 0.1592, 0.25], ["Ti", "4a", 0, 0, 0], ["Ti", "4c", 0, 0.8527, 0.25], ["Ti", "8f", 0, 0.2774, 0.0792], ["Ti", "8f", 0, 0.4636, 0.6499], ["N", "8f", 0, 0.0924, 0.6216], ["N", "8f", 0, 0.3624, 0.5398]], "relaxed_in": "r²SCAN", "starting_structure": "a calculated one from the Alexandria database"}, "ground_state": {"method": "r²SCAN", "program": "dft", "energy_above_hull_meV_per_atom": 7, "magnetic_order": "none"}, "notes_on_the_results": {"notes": ["By Löwdin's projections, Cu's d orbitals hold 9.60 electrons, and dxy + dx²−y² − (dxz + dyz)/2 − dz² is −0.01, with z along the axis of Vzz. These counts move charge from anions to cations, so they compare only between sites with like neighbours, and to about 0.03 electron. A positive imbalance makes Vzz more positive, but uneven p orbitals, which aren't counted, often outweigh it.", "At Ti1, Ti2, Ti3, Ti4, N1 and N2, a coarser mesh of k-points may change the gradient by up to a quarter, or by 0.04 × 10²¹ V/m² where it is small."]}, "run_times": {"this_property": ["r²SCAN single point with electric field gradients, 2 runs (22 atoms): 28 s (384 k-points) and 41 s (768 k-points) on 16 vCPUs (AMD EPYC).", "r²SCAN single point (22 atoms, 384 k-points): 29 s on 16 vCPUs (AMD EPYC).", "Together these used 26 vCPU-minutes."]}}